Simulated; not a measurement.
{"formula": "CeTe3", "space_group": "Cmcm", "property": "relaxed structure and ground state", "method": {"name": "RPBE", "program": "dft", "in_general": "The crystal is relaxed with density functional theory in a plane-wave PAW code, using RPBE, a GGA functional, with spin. DFT starts from a learned potential's guess (PET-MAD or PET-OMat) where that lies near the starting structure, and from the starting structure too where the guess goes far. A few collinear magnetic orders are tried wherever a moment survives, and the relaxation keeps the starting symmetry unless such an order lowers it. All this is at 0 K, for perfectly ordered crystals, without zero-point energy, spin–orbit coupling, a Hubbard U or long-range dispersion forces.", "caveats": ["The ground state's runs didn't search the filling of the open d or f shell, so a state of lower energy, perhaps with a gap, may have been missed."]}, "notes": ["Ce's 4f electrons are in the valence. Functionals often place such levels poorly, and we haven't tested RPBE on them."], "caution": "Some of these results are doubtful; see the notes after them.", "values": {"volume_Å3_per_atom": 37.97, "density_g_per_cm3": 5.72, "formation_energy_eV_per_atom": -0.981, "band_gap_eV": 0.0, "magnetic_order": "antiferromagnetic", "net_spin_moment_μB_per_formula_unit": 0.0, "largest_atomic_spin_moment_μB": 0.75}, "structure": {"cell": {"a": 4.444, "b": 30.458, "c": 4.489}, "sites": [["Ce", "4c", 0, 0.1798, 0.25], ["Te", "4c", 0, 0.2894, 0.25], ["Te", "4c", 0, 0.598, 0.25], ["Te", "4c", 0, 0.9018, 0.25]], "relaxed_in": "RPBE", "starting_structure": "a calculated one from the Materials Project", "before_relaxation": {"space_group": "Cmcm", "cell": {"a": 4.391, "b": 26.255, "c": 4.393}, "sites": [["Ce", "4c", 0, 0.1689, 0.25], ["Te", "4c", 0, 0.2951, 0.25], ["Te", "4c", 0, 0.5741, 0.25], ["Te", "4c", 0, 0.9261, 0.25]]}}, "notes_on_the_results": {"notes": ["Relaxed CeTe₃: space group Cmcm, 8 atoms in the primitive cell, 37.97 Å³ per atom, 5.72 g/cm³", "Neighbours: Ce has 9 Te (4 at 3.30, 3 at 3.34 and 2 at 3.35 Å). Te1 has 5 Ce (4 at 3.30 and 1 at 3.34 Å). Te2 has 4 Te at 3.16 Å and 2 Ce at 3.34 Å. Te3 has 4 Te at 3.16 Å and 2 Ce at 3.35 Å.", "The strongest bonds, judged by their lengths, form layers, and the shortest contact between those is Te–Te at 6.38 Å.", "DFT ends in this structure from a learned potential's guess, which lay near the starting structure.", "Formation energy: −0.981 eV per atom, from fcc Ce (space group Fm-3m) and trigonal Te (space group P3_121).", "Magnetism: undecided, since the lowest states are too close to rank with confidence. One has a net moment of 0.7 μB per formula unit, and the results here are for another, which is antiferromagnetic, with no net moment. Spins are parallel out to 4.49 Å, and opposed in all of the Ce–Ce pairs at 5.32 Å and in none at 6.32 Å. The spins form alternating (010) layers, 4.3 to 10.9 Å apart. The pairs that Te bridges at over 140° are Ce–Te–Ce at 6.32 Å (147°), all parallel. The moments within atomic spheres, whose radii are about 0.4 of each atom's shortest bond and so grow with it, are Ce ±0.75 μB.", "This is the lowest state found from 14 collinear starts. On the structure relaxed from parallel spins, rougher runs with fewer k-points give the states these energies in meV per Ce, by the share of Ce–Ce pairs that are opposed: none at 4.45 Å, all at 5.32 Å, none at 6.30 Å and none at 11.22 Å, −24; this order (none at 4.45 Å, all at 5.32 Å, none at 6.30 Å and all at 11.22 Å), −24; all at 4.45 Å, half at 5.32 Å, none at 6.30 Å and half at 11.22 Å, −1.6; none at 4.45 Å, none at 5.32 Å, none at 6.30 Å and all at 11.22 Å, 0.0; parallel, 0; half at 4.45 Å, half at 5.32 Å, all at 6.30 Å and half at 11.22 Å, +3.8. With each relaxed and with the full k-points, this state lies 0.5 meV per Ce below parallel spins. The list leaves out further states, from +6.1 up.", "The list's differences are far larger than the final runs', so its states probably have other fillings of the orbitals, and those differences aren't couplings of the spins.", "Band gap (RPBE): none, so it is a metal. The density of states at the Fermi level, averaged over about 0.1 eV, is 1.11 per eV per atom."]}, "run_times": {"this_calculation": ["RPBE single point, 12 runs: from 8 s (8 atoms, 120 k-points, light settings) to 2.7 min (8 atoms, 160 k-points, spin-polarised, light settings) on 4 vCPUs, summing to 14 min.", "RPBE single point, 8 runs (spin-polarised): from 25 s (16 atoms, 80 k-points, light settings) to 9.6 min (8 atoms, 432 k-points) on 16 vCPUs, summing to 15 min.", "RPBE relaxation, 6 runs (8 atoms, spin-polarised): from 27 s (140 k-points, 4 steps) to 23 min (432 k-points, 11 steps) on 16 vCPUs, summing to 47 min.", "RPBE single point with band energies (8 atoms, 432 k-points, bands at 166 k-points, spin-polarised): 2.6 min on 16 vCPUs (Intel Xeon).", "Together these used 18 vCPU-hours."]}}